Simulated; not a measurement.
{"formula": "PaZrBr5", "space_group": "P2_1/m", "property": "band gap", "method": {"name": "HSE06, without phonons or spin–orbit coupling", "program": "dft", "known_error": "We have no test on such magnets, and in our tests on four magnetic dioxides of actinides HSE06 missed the measured gap by 0.3 eV on average."}, "notes": ["HSE06 with spin–orbit coupling isn't set up here for magnets.", "Spin–orbit coupling, which is left out, splits a partly filled f shell, and may change this gap markedly.", "Coordinates of k are in the reciprocal axes of the conventional cell.", "The remaining notes are on the crystal's structure and ground state.", "Few compounds of Pa have been made, so a missing competing phase is likelier than usual.", "A partly filled 5f shell has several states in r²SCAN, and a calculation can end in one that is up to 0.1 eV per atom above the lowest, with another gap and another ranking of the magnetic orders. In our tests, r²SCAN's volumes for metals with moments on uranium, plutonium or americium ran from 6% too small to 15% too large.", "The ground state's moments on protactinium are the spins alone, without the orbital moments that spin–orbit coupling brings. The real moments on protactinium, and their order, may be quite different, and in many such metals they vanish.", "DFT can miss strong correlation in the 5f bands of protactinium, so the real states at the Fermi level may be quite different.", "Without a U, r²SCAN+rVV10 can turn an insulating oxide or halide with moments into a metal.", "r²SCAN+rVV10 can give a metal moments that are too large, or that the real one lacks, and can choose the wrong order."], "caution": "The crystal's structure or ground state is in some doubt; see the notes after the results.", "structure": {"cell": {"a": 8.243, "b": 3.595, "c": 13.447, "beta": 88.81}, "sites": [["Pa", "2e", 0.0762, 0.25, 0.1218], ["Zr", "2e", 0.6614, 0.25, 0.6782], ["Br", "2e", 0.2034, 0.25, 0.9147], ["Br", "2e", 0.2602, 0.25, 0.4667], ["Br", "2e", 0.5846, 0.25, 0.3], ["Br", "2e", 0.6419, 0.25, 0.8813], ["Br", "2e", 0.9873, 0.25, 0.705]], "relaxed_in": "r²SCAN+rVV10", "starting_structure": "a calculated one from the Alexandria database"}, "values": {"band_gap_eV": 0.22, "gap_type": "direct", "valence_top_at": "zone-boundary point k = (0, 0, 0.5)", "conduction_bottom_at": "zone-boundary point k = (0, 0, 0.5)", "least_direct_gap_eV": 0.22, "band_gap_with_spin_orbit_eV": null}, "ground_state": {"method": "r²SCAN+rVV10", "program": "dft", "energy_above_hull_meV_per_atom": 89, "band_gap_eV": 0.0, "band_gap_with_spin_orbit_eV": 0.0, "magnetic_order": "ferromagnetic", "kind_of_order_is_decided_in_this_method": false}, "notes_on_the_results": {"notes": ["Both edges belong to the majority spin.", "The remaining notes are on the crystal's structure and ground state.", "The magnetic order is undecided, since the lowest states are too close to rank with confidence.", "Spin–orbit coupling takes the ground state's density of states at the Fermi level from 0.08 to 0.14 per eV per atom."]}, "run_times": {"this_property": ["HSE06 single point with band energies, 3 runs (14 atoms, 42 k-points, spin-polarised): from 6.8 min (bands at 5 k-points) to 8.5 min (bands at 8 k-points) on 32 vCPUs (Intel Xeon), summing to 24 min.", "PBEsol+U single point, 2 runs (14 atoms, 8 k-points, spin-polarised): 20 to 33 s each on 4 vCPUs (Intel Xeon).", "PBEsol+U search for the lowest filling of the orbitals (14 atoms, 8 k-points, spin-polarised, light settings): 2.1 min on 4 vCPUs (Intel Xeon).", "Together these used 13 vCPU-hours."]}}